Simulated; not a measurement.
{"formula": "SrIn2P2", "space_group": "P6_3/mmc", "property": "point defect", "of": {"defect": "Ge on P's site"}, "method": {"name": "r²SCAN+rVV10 supercell at one k-point, searched from several starting structures in PBEsol, corrected for its size, and set against HSE06's band edges", "program": "VASP 6.6.1, with our DFT code for the band edges and the permittivity, and pydefect 0.10.1 for the correction", "known_error": "Twenty-four acceptors' levels were 0.26 eV from measured ones on average, and mostly too deep; formation energies were 0.5 eV off for Schottky and Frenkel pairs, nearly all in halides, and a like calculation of neutral oxygen vacancies was 0.8 eV off."}, "notes": ["Charges from +1 to −1 were calculated, in a supercell of 70 atoms whose images lie 10.9 Å apart. There, at one mean-value k-point, away from Γ, VASP relaxed seven defect structures with PBEsol, and then, with r²SCAN+rVV10, the best at each charge that the defect held. A relaxation stops, often at its first step in the second functional, once it is predicted to gain under 4 meV more in the first or 8 meV in the second, and that gain is counted. One that runs out of steps may have up to 50 meV left. The size correction (after Kumagai and Oba) uses a static permittivity of 14.6 to 17.9 by axis.", "Only the nearest neighbours are listed, so longer bonds may be left out."], "caution": "Some of these results are doubtful; see the notes after them.", "structure": {"cell": {"a": 4.105, "c": 17.855}, "sites": [["Sr", "2a", 0, 0, 0], ["In", "4f", "1/3", "2/3", 0.1722], ["P", "4f", "1/3", "2/3", 0.6087]], "relaxed_in": "r²SCAN+rVV10", "starting_structure": "a measured one from the Crystallography Open Database"}, "values": {"host_band_gap_eV": 1.02, "stable_charges": [0, -1], "transition_levels": [{"charges": "0/-1", "above_valence_band_eV": 0.01, "below_conduction_band_eV": 1.01, "kind": "shallow acceptor"}], "formation_energy_with_fermi_level_at_valence_band_top_eV": {"0": 0.58, "-1": 0.6}, "formation_energy_with_fermi_level_in_mid_gap_eV": 0.09, "growth_for_these_energies": {"favours_the_defect": "most", "chemical_potentials_from_elements_at_0_K_eV": {"Ge": 0.0, "P": -0.91}, "in_equilibrium_with": ["solid SrIn₂Ge₂ (structure by analogy)"]}}, "ground_state": {"method": "r²SCAN+rVV10", "program": "our DFT code", "energy_above_hull_meV_per_atom": 0, "magnetic_order": "none"}, "notes_on_the_results": {"notes": ["Aligned by the mean electrostatic potential, HSE06's valence-band top lies 0.17 eV below r²SCAN+rVV10's, and its conduction-band bottom 0.07 eV above r²SCAN+rVV10's, whose gap is 0.78 eV with the supercell's settings. Unless it is said below, a deep level stays put while those edges move, so its depth changes by that edge's shift.", "The level (0/−1) is shallow: no deeper state of its hole was found by a search that began in PBEsol, and a hydrogen-like model with a calculated band mass of 0.2 free-electron masses binds it by roughly 0.011 eV.", "At a charge of −1, it has 3 In at 2.63 Å and 3 Sr at 3.04 Å, where P had 3 In at 2.63 Å and 3 Sr at 3.06 Å.", "With the Fermi level at the valence-band top, the formation energy is 1.53 eV at a charge of +1. By these runs that charge is never stable, and in a larger cell the defect may not keep it.", "With the Fermi level less than 0.42 eV below the conduction-band bottom its energy is below zero, so it would form until it had pushed the Fermi level back.", "The remaining notes are on the crystal's structure and ground state.", "Learned potentials relaxed some other structures of this formula and put them higher, and DFT didn't calculate them, so one may still be lower.", "At its size, the gap in r²SCAN+rVV10 is typically 20 to 40% too narrow, by our tests, and can be under half the real one."]}, "run_times": {"this_property": ["Our DFT code, r²SCAN single point, 2 runs (10 atoms): 7 s (72 k-points) and 9 s (243 k-points) on 4 vCPUs (AMD EPYC).", "Our DFT code, r²SCAN single point with band energies, 3 runs (10 atoms): from 9 s (128 k-points, bands at 13 k-points) to 19 s (128 k-points, bands at 66 k-points) on 4 vCPUs (AMD EPYC), summing to 38 s.", "Our DFT code, HSE06 single point with band energies (10 atoms, 98 k-points, bands at 1 k-point): 42 s on 16 vCPUs (AMD EPYC).", "Our DFT code, r²SCAN DFPT Γ-point phonons, permittivity and Born charges with their ground state (10 atoms, 128 k-points, further k-points of its own for the field's response): 60 s on 16 vCPUs (AMD EPYC).", "pydefect, finite-size charge corrections, 6 runs: 2 s each on 4 vCPUs (Intel Xeon), summing to 12 s.", "Its runs, timed or not, include those on the perfect crystal, and any on an element, but not those behind its hull of competing phases."]}}